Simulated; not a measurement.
{"formula": "TiSi2", "space_group": "Fddd", "property": "the elastic constants, and the bulk, shear and Young's moduli", "method": {"name": "small strains, starting from the crystal as relaxed in PBE", "program": "our DFT code", "run_in": "PBE", "as_run": ["Our DFT code strained the relaxed crystal, in PBE."], "in_general": "The cell is strained slightly along each independent direction, its atoms are relaxed, and the elastic constants are read from the stresses, in the ground state's own method and magnetic order. The moduli are Hill's means for a dense polycrystal at 0 K. They say how a perfect crystal gives at first, and nothing of when it yields or breaks. Our DFT code, VASP or ABINIT gives the forces and stresses, and our own scripts fit the constants to them. Outside our DFT code they also relax the atoms, and they correct VASP's stress for its cutoff."}, "notes": ["Our DFT code strained the relaxed crystal, in PBE."], "structure": {"origin_choice": 2, "cell": {"a": 4.805, "b": 8.271, "c": 8.562}, "sites": [["Ti", "8a", 0.125, 0.125, 0.125], ["Si", "16f", 0.125, 0.4618, 0.125]], "relaxed_in": "PBE", "starting_structure": "a measured one from the Crystallography Open Database"}, "values": {"bulk_modulus_in_GPa": 142, "shear_modulus_in_GPa": 112, "Young's_modulus_in_GPa": 266}, "notes_on_the_results": {"notes": ["Elastic constants in GPa (atoms relaxed under strains of about 2%, x along a and y in the plane of a and b): C₁₁ = 311, C₁₂ = 27.8, C₁₃ = 83.7, C₂₂ = 308, C₂₃ = 27.6, C₃₃ = 398, C₄₄ = 71.7, C₅₅ = 104, C₆₆ = 113.", "A polycrystal, by Hill's mean: bulk modulus 142 GPa, shear modulus 112 GPa, Young's modulus 266 GPa, Poisson's ratio 0.19."]}, "run_times": {"this_calculation": ["Our DFT code, PBE relaxation in a fixed cell for the elastic constants, 6 runs (6 atoms, 14×14×14 k-mesh): from 12 s to 32 s (both of those: 4 steps) on 16 vCPUs, summing to 2.1 min."]}}